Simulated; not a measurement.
{"formula": "Ca2GaAl3", "space_group": "R-3m", "property": "plasma frequency and Fermi velocity", "method": {"name": "r²SCAN", "program": "The DFT code and BoltzTraP2 26.3.1", "known_error": "In our tests on 28 metals, its plasma frequencies missed the measured ones by 13% in the median and were mostly too high, most of all in the magnets Fe and FeSn, at 1.7 and 2.6 times the measured."}, "notes": ["BoltzTraP2 interpolated the bands from 189 irreducible k-points. The sums over the Fermi surface are at 300 K, without spin–orbit coupling. The plasma frequency is Drude's, unscreened. All electrons are taken to have one mean free path λ, which isn't calculated. Correlations that make electrons heavier are left out."], "values": {"plasma_frequency_eV": 6.08, "rms_fermi_velocity_1e5_m_per_s": 8.57, "resistivity_times_mean_free_path_1e-16_ohm_m2": 11.8, "lowest_plasma_frequency_eV": 6.02, "highest_plasma_frequency_eV": 6.18, "resistivity_times_mean_free_path_along_best_axis_1e-16_ohm_m2": 11.6, "resistivity_times_mean_free_path_along_worst_axis_1e-16_ohm_m2": 11.8}, "structure": {"cell": {"a": 5.585, "c": 13.894}, "sites": [["Ca", "6c", 0, 0, 0.3748], ["Ga", "3a", 0, 0, 0], ["Al", "9d", 0.5, 0, 0.5]], "relaxed_in": "r²SCAN", "starting_structure": "a calculated one from the Alexandria database"}, "ground_state": {"method": "r²SCAN", "program": "dft", "energy_above_hull_meV_per_atom": 22, "magnetic_order": "none"}, "notes_on_the_results": {"notes": ["The plasma frequency is 6.02 eV in the ab plane and 6.18 along c, with a root mean square of 6.08. On their own k-mesh, these sums have 0.40 states per eV and atom at the Fermi level.", "The resistivity times λ is 11.8 × 10⁻¹⁶ Ω m² in the ab plane and 11.6 along c, with a harmonic mean of 11.8."]}, "run_times": {"this_property": ["r²SCAN single point with band energies, 2 runs (6 atoms, 7×7×7 k-mesh): 9 s (bands at 85 k-points) and 10 s (bands at 189 k-points) on 4 vCPUs (AMD EPYC).", "r²SCAN single point with band energies (6 atoms, 7×7×7 k-mesh, bands at 320 k-points): 7 s on 16 vCPUs (AMD EPYC).", "BoltzTraP2, band interpolation and Boltzmann transport, 2 runs (6 atoms, 4 bands): 11 s (85 irreducible k-points) and 11 s (189 irreducible k-points) on 4 vCPUs (AMD EPYC).", "Together these used 4.6 vCPU-minutes."]}}